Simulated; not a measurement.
{"formula": "Pt4B3", "space_group": "C2/c", "property": "electric field gradients and quadrupole couplings", "method": {"name": "r²SCAN", "program": "dft", "known_error": "These runs use's own PAW data, which differ from the ground state's."}, "notes": ["The gradients are for atoms at rest. Vzz is the tensor's principal value of largest size. A coupling is the size of eQVzz/h, for the isotope's tabulated quadrupole moment Q (Stone, IAEA, INDC(NDS)-0833, 2021). A site's number counts its element's sites in the structure's order.", "Spin–orbit coupling is left out, which can move the gradients at and beside Pt. In our tests it moved some heavy elements' by next to nothing, and Bi's in Bi₂Se₃ by over half."], "caution": "Some of these results are doubtful; see the notes after them.", "values": {"sites": {"Pt1": {"Vzz_1e21_V_per_m2": 18.3, "asymmetry": 0.85, "Vzz_axis": "at 56° to its shortest bond (to B)"}, "Pt2": {"Vzz_1e21_V_per_m2": -20.5, "asymmetry": 0.86, "Vzz_axis": "at 41° to its shortest bond (to B)"}, "B1": {"Vzz_1e21_V_per_m2": 0.59, "asymmetry": 0.49, "isotope": "11B", "quadrupole_coupling_size_MHz": 0.581, "highest_NQR_line_MHz": 0.302}, "B2": {"Vzz_1e21_V_per_m2": 0.7, "asymmetry": 0.61, "isotope": "11B", "quadrupole_coupling_size_MHz": 0.684, "highest_NQR_line_MHz": 0.362}}}, "structure": {"cell": {"a": 9.61, "b": 5.443, "c": 6.741, "beta": 90.7}, "sites": [["Pt", "8f", 0.0223, 0.2488, 0.0342], ["Pt", "8f", 0.221, 0.3937, 0.711], ["B", "4e", 0, 0.5571, 0.25], ["B", "8f", 0.1622, 0.048, 0.5517]], "relaxed_in": "r²SCAN", "starting_structure": "a calculated one from the Open Quantum Materials Database"}, "ground_state": {"method": "r²SCAN", "program": "dft", "energy_above_hull_meV_per_atom": 63, "magnetic_order": "none"}, "notes_on_the_results": {"notes": ["By Löwdin's projections in the DFT code, Pt1's d orbitals hold 8.76 electrons, and dxy + dx²−y² − (dxz + dyz)/2 − dz² is −0.14, with z along the axis of Vzz; Pt2's d orbitals hold 8.74 electrons, and dxy + dx²−y² − (dxz + dyz)/2 − dz² is +0.02, with z along the axis of Vzz. These counts move charge from anions to cations, so they compare only between sites with like neighbours, and to about 0.03 electron. A positive imbalance makes Vzz more positive, but uneven p orbitals, which aren't counted, often outweigh it.", "The gradient at Pt1 and Pt2 is what is left of large parts that cancel.", "At B1 and B2, a coarser mesh of k-points may change the gradient by up to a quarter, or by 0.04 × 10²¹ V/m² where it is small.", "We haven't compared a gradient at Pt1 and Pt2 with measurement, so the known error doesn't cover it.", "Where the asymmetry is near 1, Vzz's sign and axis say little."]}, "run_times": {"this_property": ["r²SCAN single point with electric field gradients (14 atoms, 1,152 k-points): 24 s on 16 vCPUs (Intel Xeon).", "r²SCAN single point with electric field gradients on a coarser k-mesh as a check (14 atoms, 486 k-points): 34 s on 4 vCPUs (Intel Xeon).", "r²SCAN single point (14 atoms, 486 k-points): 17 s on 16 vCPUs (AMD EPYC).", "Together these used 13 vCPU-minutes."]}}